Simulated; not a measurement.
{"formula": "CaIrIn4", "space_group": "Pmma", "property": "Seebeck coefficient against doping and temperature", "of": {"carriers": "holes"}, "method": {"name": "Boltzmann equation at a constant relaxation time, on r²SCAN's bands with spin–orbit coupling", "program": "The DFT code and BoltzTraP2 26.3.1", "known_error": "In our tests on six undoped semimetals at 300 K, it had the wrong sign in four, and missed the measured coefficients by 9 to 177 μV/K. In later tests with the DFT code on ScAs and WSi₂, whose bands overlap by over 1 eV, it had the right signs, and missed their small coefficients by up to 7 μV/K. Our only test on a doped crystal whose bands overlap by over 0.1 eV in r²SCAN was Cu₃SbSe₄, which is really a semiconductor, and there it missed measured coefficients by up to 340 μV/K. Our checks add no k-points between the lines that a note describes, so a value can occasionally be off by several times what they show, above all where many bands cross near an edge, as in a supercell."}, "notes": ["Each mass is that of one parabolic band with as many holes and the same conductivity or Seebeck coefficient. Those are of the holes alone, and count the undoped crystal's own among them. The Seebeck mass is null where no such band was found.", "The values without an axis are for grains of all orientations side by side.", "While one sign of carrier conducts, the coefficient depends on how the relaxation time changes with energy, and not on its length. The second set of values has scattering in proportion to the density of states, which in doped crystals missed measurements by more, nearly always falling short, and sometimes had the wrong sign. Among undoped semimetals it had the measured sign in CoSi, NbP, NbAs, TaAs and ScAs, but on r²SCAN's bands not in Fe₂VAl.", "The highest power factor is sought among the dopings of 10¹⁷ to 10²¹ per cm³ that give the coefficient the carriers' own sign, and leave the Fermi level within 0.5 eV of the overlap.", "Doping only moves the Fermi level in the static crystal's bands, which is crude at 10²¹ per cm³. Phonon drag and polarons are left out, and whether the crystal can be so doped or so heated isn't calculated."], "caution": "Some of these results are doubtful; see the notes after them.", "values": {"net_doping_per_cm3": [1e+18, 1e+19, 1e+20, 1e+21], "seebeck_coefficient_microvolt_per_K": {"300 K": [1, 1, 1, 0], "600 K": [3, 3, 3, 0], "900 K": [5, 5, 4, 2]}, "seebeck_coefficient_with_scattering_by_density_of_states_microvolt_per_K": {"300 K": [-7, -7, -7, -12], "600 K": [-15, -15, -16, -22], "900 K": [-21, -22, -22, -30]}, "seebeck_coefficient_by_axis_microvolt_per_K": {"a": {"300 K": [0, 0, 1, 5], "600 K": [5, 5, 5, 11], "900 K": [9, 9, 10, 16]}, "b": {"300 K": [2, 2, 2, -1], "600 K": [3, 3, 3, -2], "900 K": [5, 5, 5, 0]}, "c": {"300 K": [1, 1, 0, -2], "600 K": [0, 0, 0, -4], "900 K": [0, 0, -1, -6]}}, "conductivity_over_relaxation_time_1e18_per_ohm_m_s": {"300 K": [230, 230, 230, 230], "600 K": [230, 230, 230, 230], "900 K": [220, 220, 220, 230]}, "conductivity_over_relaxation_time_by_axis_1e18_per_ohm_m_s": {"a": {"300 K": [140, 140, 140, 150], "600 K": [140, 140, 140, 150], "900 K": [140, 150, 150, 150]}, "b": {"300 K": [350, 350, 350, 360], "600 K": [350, 350, 350, 350], "900 K": [340, 340, 340, 350]}, "c": {"300 K": [190, 190, 190, 180], "600 K": [180, 180, 190, 180], "900 K": [180, 180, 180, 180]}}, "undoped_seebeck_coefficient_microvolt_per_K": {"300 K": 1, "600 K": 3, "900 K": 5}, "undoped_seebeck_coefficient_with_scattering_by_density_of_states_microvolt_per_K": {"300 K": -7, "600 K": -15, "900 K": -21}, "undoped_seebeck_coefficient_by_axis_microvolt_per_K": {"a": {"300 K": 0, "600 K": 5, "900 K": 9}, "b": {"300 K": 2, "600 K": 3, "900 K": 5}, "c": {"300 K": 1, "600 K": 0, "900 K": 0}}, "undoped_conductivity_over_relaxation_time_1e18_per_ohm_m_s": {"300 K": 230, "600 K": 230, "900 K": 220}, "undoped_conductivity_over_relaxation_time_by_axis_1e18_per_ohm_m_s": {"a": {"300 K": 140, "600 K": 140, "900 K": 140}, "b": {"300 K": 350, "600 K": 350, "900 K": 340}, "c": {"300 K": 190, "600 K": 180, "900 K": 180}}, "undoped_carriers_of_each_sign_per_cm3": {"300 K": 3.3e+21, "600 K": 3.3e+21, "900 K": 3.3e+21}, "fermi_level_below_the_valence_band_top_eV": {"300 K": [1.63, 1.63, 1.64, 1.73], "600 K": [1.63, 1.63, 1.64, 1.73], "900 K": [1.62, 1.62, 1.63, 1.72]}, "conductivity_mass_in_electron_masses": {"300 K": [0.7, 0.7, 0.71, 0.79], "600 K": [0.7, 0.7, 0.71, 0.79], "900 K": [0.71, 0.71, 0.72, 0.8]}, "seebeck_mass_in_electron_masses": {"300 K": [null, null, null, null], "600 K": [0.24, 0.24, 0.23, null], "900 K": [0.27, 0.27, 0.27, 0.3]}, "highest_power_factor_over_relaxation_time_1e10_W_per_m_K2_s": {"300 K": null, "600 K": null, "900 K": null}, "doping_at_that_power_factor_per_cm3": {"300 K": null, "600 K": null, "900 K": null}, "seebeck_coefficient_at_that_power_factor_microvolt_per_K": {"300 K": null, "600 K": null, "900 K": null}, "overlap_of_these_bands_eV": 2.63}, "structure": {"cell": {"a": 8.7, "b": 4.267, "c": 7.494}, "sites": [["Ca", "2e", 0.25, 0, 0.4017], ["Ir", "2e", 0.25, 0, 0.8057], ["In", "2a", 0, 0, 0], ["In", "2f", 0.25, 0.5, 0.0668], ["In", "4j", 0.0652, 0.5, 0.6854]], "relaxed_in": "r²SCAN", "starting_structure": "a calculated one from the Materials Project"}, "ground_state": {"method": "r²SCAN", "program": "dft", "energy_above_hull_meV_per_atom": 0, "magnetic_order": "none"}, "notes_on_the_results": {"notes": ["The undoped crystal's own electrons and holes change the coefficient by 10 μV/K or more up to 10²¹ per cm³ at 300 K, up to 10²¹ at 600 K and up to 10²¹ at 900 K, and the second set's often at heavier doping and lower temperature too. Those values hang on the overlap, and on giving electrons and holes the same relaxation time. HSE06 gives these bands no gap.", "The bands have an overlap of 2.63 eV, against an overlap of 3.00 eV without spin–orbit coupling. A narrow gap or an overlap can change much with the method, and these results with it.", "Within 0.3 eV of their top, the valence bands have maxima at Γ (one valley).", "The sums count the calculated bands' states within 1.2 eV of the band edges, with BoltzTraP2's limit on the Fermi function's argument (fd._FD_XMAX) set to 60. For the second set, our script finds the mean squared velocity at each energy in bins of 0.005 meV, on up to eight randomly shifted k-meshes.", "BoltzTraP2 interpolated the bands from 2,385 k-points that symmetry leaves distinct, and misses further points in and around the overlap by about 1 meV. The crystal's lattice planes lie up to 8.7 Å apart, so each k-point near a band edge was put on a line of 12 across the zone, at right angles to those planes. As a check, the sums were repeated with lines of half as many, and with a Fourier series that is smoother from one line to the next, and on a coarser mesh of the interpolated bands, each time with other random shifts. That changes the given tables of Seebeck coefficients and conductivities by 4% or less, with a coefficient's size taken as at least 86 μV/K and at most 500. Any that it changes by over 5%, or doesn't give, is null, as is an axis's coefficient wherever its conductivity is. So is any mass or power factor that rests on one, or itself changes by over 10%, or whose best doping isn't settled.", "If the real crystal has a gap, even HSE06 may leave it too narrow or closed, since the structure was relaxed without one, which can move the bonds that set it.", "The undoped values hang on the overlap, and the coefficient above all on the assumption that electrons and holes have the same relaxation time. At 300, 600 and 900 K the two sets disagree even in its sign, so the bands alone don't settle it."]}, "run_times": {"this_property": ["r²SCAN+SOC single point with band energies, 14 runs (12 atoms, 200 k-points): from 47 s (bands at 36 k-points) to 10 min (bands at 209 k-points) on 16 vCPUs, summing to 50 min.", "BoltzTraP2, band interpolation and Boltzmann transport, 4 runs (12 atoms, 17 bands): from 53 s to 1.8 min (both of those: 2,385 irreducible k-points) on 4 vCPUs (AMD EPYC), summing to 5.2 min.", "BoltzTraP2, band interpolation and search for valleys (12 atoms, 17 bands, 721 irreducible k-points): 14 s on 4 vCPUs (AMD EPYC).", "Together these used 14 vCPU-hours."]}}